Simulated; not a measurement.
{"formula": "Mg2InSbN4", "space_group": "Pmn2_1", "property": "point defect", "of": {"defect": "In on Sb's site"}, "method": {"name": "HSE06 supercell at one k-point, with the atoms held where r²SCAN left them after a search in PBEsol, and corrected for its size", "program": "VASP 6.6.1, with our DFT code for the band gap and the permittivities, and pydefect 0.10.1 for the correction", "known_error": "This sort of defect wasn't checked systematically, but donors' levels deeper than 0.1 eV were 0.3 eV from measured ones on average, and anion vacancies' 0.5 eV."}, "notes": ["Charges from +4 to −2 were calculated, in a supercell of 64 atoms whose images lie 10.6 Å apart. There, at one mean-value k-point, away from Γ, VASP relaxed 25 defect structures with PBEsol, and then, with r²SCAN, the best at each charge that the defect held. A relaxation stops, often at its first step in the second functional, once it is predicted to gain under 4 meV more in the first or 8 meV in the second, and that gain is counted. One that runs out of steps may have up to 50 meV left. The size correction (after Kumagai and Oba) uses a static permittivity of 8.4 to 10.4 by axis.", "This In has no valence electron left to give once the defect's charge is −2, so at +2 the further holes are on the host's atoms. Only the nearest neighbours are listed, so longer bonds may be left out.", "The remaining notes are on the crystal's structure and ground state.", "The gap in r²SCAN is typically 20 to 30% too narrow, by our tests."], "caution": "Some of these results are doubtful; see the notes after them.", "values": {"host_band_gap_eV": 2.24, "stable_charges": [4, 3, 2, 1, -1, -2], "transition_levels": [{"charges": "+4/+3", "above_valence_band_eV": 0.11, "below_conduction_band_eV": 2.14}, {"charges": "+3/+2", "above_valence_band_eV": 0.23, "below_conduction_band_eV": 2.01}, {"charges": "+2/+1", "above_valence_band_eV": 0.82, "below_conduction_band_eV": 1.42}, {"charges": "+1/-1", "above_valence_band_eV": 1.02, "below_conduction_band_eV": 1.22}, {"charges": "-1/-2", "above_valence_band_eV": 1.47, "below_conduction_band_eV": 0.77}]}, "structure": {"cell": {"a": 6.831, "b": 5.943, "c": 5.486}, "sites": [["Mg", "4b", 0.2492, 0.167, 0], ["In", "2a", 0, 0.3351, 0.4989], ["Sb", "2a", 0, 0.6701, 0.9952], ["N", "2a", 0, 0.349, 0.1022], ["N", "2a", 0, 0.6779, 0.632], ["N", "4b", 0.2355, 0.8337, 0.1177]], "relaxed_in": "r²SCAN", "starting_structure": "a calculated one from the Alexandria database"}, "ground_state": {"method": "r²SCAN", "program": "our DFT code", "energy_above_hull_meV_per_atom": 7, "magnetic_order": "none"}, "notes_on_the_results": {"notes": ["VASP then ran HSE06 on eight of the defect's structures and on the perfect cell, with the atoms held. Those are the states that were stable in r²SCAN or might become so, and the hybrid hasn't tested any other charge. The valence-band top is the perfect cell's highest level, moved by r²SCAN's step from its k-point to the true top, and the gap of 2.2 eV is HSE06's by our DFT code. These values leave out spin–orbit coupling, which hardly changes the ground state's gap.", "As the Fermi level rises through the gap, the defect's charge goes from +4 to +3, then +2, then +1, then −1, then −2. (+4/+3) lies 0.11 eV above the valence-band top and 2.14 eV below the conduction-band bottom. (+3/+2) lies 0.23 eV above the valence-band top and 2.01 eV below the conduction-band bottom. (+2/+1) lies 0.82 eV above the valence-band top and 1.42 eV below the conduction-band bottom. (+1/−1) lies 1.02 eV above the valence-band top and 1.22 eV below the conduction-band bottom. It takes more than one electron at once (negative U), and there the charge 0 lies 0.20 eV higher. (−1/−2) lies 1.47 eV above the valence-band top and 0.77 eV below the conduction-band bottom.", "Counting from the valence-band top, the study from r²SCAN's energies, in the same gap, has (+4/+3) at 0.04 eV; (+3/+2) at 0.15 eV; (+2/0) at 0.79 eV; (0/−1) at 1.11 eV; (−1/−2) at 1.62 eV. Not all of that study's levels are settled.", "At a charge of −2, it has 4 N at 2.14 Å, where Sb had 4 N at 2.00 Å. At a charge of −1, with one unpaired electron and 74% of the atoms' spin on two N, it has 4 N at 2.10 to 2.18 Å, where Sb had 4 N at 2.00 Å. At a charge of +1, with one unpaired electron and 77% of the atoms' spin on two N, it has 3 N at 2.09 to 2.30 Å, where Sb had 4 N at 2.00 Å (of which 1 N is now 3.07 Å away), and lies 0.6 Å off the site, and one N atom has moved 2.8 Å off its site, and two N have formed a bond of 1.20 Å. At a charge of +2, it has 3 N at 2.07 to 2.37 Å, where Sb had 4 N at 2.00 Å (of which 1 N is now 2.99 Å away), and lies 0.7 Å off the site, and one N atom has moved 2.6 Å off its site, and two N have formed a bond of 1.16 Å. At a charge of +3, with one unpaired electron and 68% of the atoms' spin on two N, it has 3 N at 2.01 to 2.39 Å, where Sb had 4 N at 2.00 Å (of which 1 N is now 3.00 Å away), and lies 0.8 Å off the site, and one N atom has moved 2.5 Å off its site, and two N have formed a bond of 1.19 Å.", "At a charge of +2, HSE06 leaves a force of 1.6 eV/Å, net of any in the perfect cell, on an atom, so that state might gain up to some tenths of an eV by relaxing.", "That near the valence-band top, and at so high a charge, (+4/+3) and (+3/+2) may not lie in the gap at all, given the error of the correction for the cell's size.", "The charge +3 is stable by only 0.06 eV, which is within this method's error, so it may not be stable at all."]}, "run_times": {"this_property": ["Our DFT code, r²SCAN single point (16 atoms, 48 k-points): 11 s on 4 vCPUs (AMD EPYC).", "Our DFT code, HSE06 single point (16 atoms, 54 k-points): 61 s on 16 vCPUs (AMD EPYC).", "Our DFT code, r²SCAN single point with band energies (16 atoms, 108 k-points, bands at 4 k-points): 18 s on 4 vCPUs (AMD EPYC).", "Our DFT code, r²SCAN DFPT Γ-point phonons, permittivity and Born charges with their ground state (16 atoms, 72 k-points, 336-point k-mesh for the density and further k-points of its own for the field's response): 2.9 min on 16 vCPUs (AMD EPYC).", "pydefect, finite-size charge corrections, 40 runs: 2 to 3 s each on 4 vCPUs, summing to 98 s.", "Its runs, timed or not, include those on the perfect crystal, and the semilocal search for the defect's structures."]}}